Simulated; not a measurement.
{"formula": "Tl2NpI2Cl4", "space_group": "C2/m", "property": "refractive index and optical absorption", "method": {"name": "r²SCAN+rVV10 by independent particles, moved to HSE06's gap, without excitons, local fields, phonons or spin–orbit coupling", "program": "dft", "known_error": "We have no test on magnets, and in our tests on 54 other crystals with direct gaps over 1.2 eV, it missed the refractive index measured below the gap by 3% on average."}, "notes": ["Spin–orbit coupling, which is left out, splits a partly filled f shell, and may change the gap and this spectrum markedly.", "The onsets share the error of HSE06's gap. We have no test on such magnets, and in our tests on four magnetic dioxides of actinides HSE06 missed the measured gap by 0.3 eV on average.", "Coordinates of k are in the reciprocal axes of the conventional cell.", "The remaining notes are on the crystal's structure and ground state.", "A partly filled 5f shell has several states in r²SCAN, and a calculation can end in one that is up to 0.1 eV per atom above the lowest, with another gap and another ranking of the magnetic orders. An order of the 5f electrons can distort a crystal far more here than it really does: in our tests it strained a cubic one by 3.5%.", "The ground state's moments on neptunium are the spins alone, without the orbital moments that spin–orbit coupling brings. The real moments on neptunium, and their order, may be quite different, or they may vanish.", "r²SCAN puts the filled 5f levels of neptunium too high and the empty ones too low, so the real gap may be much wider than r²SCAN's, as it was by 1.5 to 2 eV in our tests of three dioxides.", "r²SCAN+rVV10 can choose the wrong magnetic order, or give one to a crystal that really has none."], "caution": "The crystal's structure or ground state is in some doubt; see the notes after the results.", "values": {"refractive_index_at_long_wavelengths": 2.06, "electronic_permittivity": 4.24, "refractive_index_at_589_nm": 2.15, "refractive_index_at_589_nm_by_polarisation": {"along b": 2.12, "at 18° from a": 2.15, "at 48° from c": 2.17}, "birefringence_at_long_wavelengths": 0.041, "birefringence_at_589_nm": 0.055, "abbe_number": null, "onset_of_direct_absorption_at_1_per_μm_eV": 2.72, "onset_above_band_gap_eV": 0.29, "onset_of_direct_absorption_at_10_per_μm_eV": 4.36, "direct_absorption_at_589_nm_per_μm": 0, "efficiency_of_an_ideal_solar_cell_0.5_μm_thick_by_direct_absorption_percent": 7.3}, "structure": {"cell": {"a": 13.345, "b": 7.186, "c": 7.317, "beta": 120.74}, "sites": [["Tl", "4i", 0.2433, 0, 0.6789], ["Np", "2a", 0, 0, 0], ["I", "4i", 0.2599, 0, 0.1786], ["Cl", "8j", 0.0374, 0.2492, 0.284]], "relaxed_in": "r²SCAN+rVV10", "starting_structure": "a calculated one from the Alexandria database"}, "ground_state": {"method": "r²SCAN+rVV10", "program": "dft", "energy_above_hull_meV_per_atom": 63, "magnetic_order": "ferromagnetic", "kind_of_order_is_decided_in_this_method": false}, "notes_on_the_results": {"notes": ["Every transition is moved up by 1.14 eV, which makes the least direct gap 2.49 eV, as in HSE06. The band gap in HSE06 is 2.43 eV, and without phonons nothing is absorbed between the two.", "The transition across r²SCAN+rVV10's least direct gap, at the zone-boundary point k = (1, 0, −0.5), is forbidden or nearly so: its Kane energy 2|p|²/m is under 0.01 eV. The first transition at that point whose mean Kane energy is 1 eV or more lies 2.84 eV higher.", "The polarisations' onsets lie close together: their spread, from where one reaches 1 per μm to where all do, is 0.06 eV.", "Up to 9 eV, the mean ε₂, smoothed by 0.1 eV, has peaks of 1.5 at 4.5 eV, 5.8 at 6.1 eV, 5.8 at 7.7 eV and 5.5 at 8.8 eV.", "The mean index rises by 0.0903 from 656 to 486 nm, for an Abbe number of 12.7, which doesn't count, since the crystal absorbs at or near those wavelengths.", "Sunlight (AM1.5G) offers 7.1 mA/cm² above the band gap of 2.43 eV, of which a film 500 nm thick on a mirror, with no reflection at its front, absorbs 3.8 by direct transitions. With only the radiative loss of a perfect absorber with that gap, a film's efficiency would be 7.3%.", "In a magnet one shift for all transitions is crude, and those within an ion's own shell, which colour many such crystals, are missing. With Tl and Np, spin–orbit coupling could lower the edge by anything from almost nothing to about 1.2 eV, and no value from this spectrum is corrected for that. If p, d or f levels of Tl, Np and I form a band edge, spin–orbit coupling mixes them, which can brighten a weak or forbidden transition, though not one that parity forbids. r²SCAN+rVV10 misplaces the f levels of Np, so the transitions from or to them are unreliable.", "The remaining notes are on the crystal's structure and ground state.", "The crystal's relaxation began in space group I4/mmm with 9 atoms in the primitive cell, and didn't keep that symmetry.", "The magnetic order is undecided, since the lowest states are too close to rank with confidence.", "The gap depends on the order: in r²SCAN+rVV10 and on the same k-points, another state, with opposed spins and no net moment, has a gap that is 0.08 eV wider."]}, "run_times": {"this_property": ["HSE06 single point with band energies, 2 runs (9 atoms, 3×3×3 k-mesh, bands at 7 k-points, spin-polarised): 2.7 to 3.3 min each on 16 vCPUs (AMD EPYC).", "PBEsol+U single point, 3 runs (9 atoms, 2×2×2 k-mesh, spin-polarised): 11 to 45 s each on 4 vCPUs (Intel Xeon), summing to 80 s.", "PBEsol+U search for the lowest filling of the orbitals (9 atoms, 2×2×2 k-mesh, spin-polarised, light settings): 2.6 min on 4 vCPUs (Intel Xeon).", "r²SCAN+rVV10 single point with independent-particle optics, 2 runs (9 atoms, 135 k-points, spin-polarised): 91 s (1 k-point for the optics, 28 empty bands) and 6.9 min (65 empty bands, k·p interpolation between the k-points) on 16 vCPUs (Intel Xeon).", "Together these used 4.1 vCPU-hours."]}}